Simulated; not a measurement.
{"material": "amorphous SiO₂/largely crystalline HfO₂ with an oxide layer of U, at 3.6×10¹⁴ cations/cm²", "family": "thinner and thicker dipole layers between amorphous silica and largely crystalline hafnia", "design": {"dopant": "U", "codopant": null, "share": 50, "cations": 4}, "added_cations_1e14_per_cm2": {"U": 3.63}, "method": "Learned potentials made this structure. NEP89 quenched the two films, and PET-MAD relaxed them, and then, with every mass set to 25 u, melted the middle of the stack at 5000 K, held it at 3200 K for 4.5 ps, cooled it to 1400 K in 9 ps and then to 100 K, and relaxed it. r²SCAN at 500 eV (PAW, Γ point, dipole correction) then relaxed it for up to 12 steps, towards 0.12 eV/Å. Atoms tagged 0 stayed where the potentials put them, and those tagged 2 moved as one body. The undoped stacks' and crystalline oxides' values were calculated beforehand in the DFT code, with the same PAW files. A threshold shift is the vacuum step of a blank, which is the same stack with a layer of HfO₂, less this stack's. The blank's layer has as many cations as this one. What HSE06 adds to the blank is taken from a blank with eight. No cell was tested for whether bonds still join the silica to the hafnia.", "check_against_measurements": "At this dose the method failed its check. With La, Al and Y, mean shifts from the blank were 0.165 V off, where predicting no shift gives 0.166, though the three came out in the measured order. From the stack with no layer, which wasn't the check's zero, they were 0.05 V off. The measured values were interpolated or scaled from other doses, and the other elements and quantities are unchecked at this one. No measured shift was compared for U.", "limits": "There is no silicon channel, gate metal or fixed charge, and the layer was put at the interface by hand. The potentials have no explicit long-range electrostatics. PET-MAD's energies favour large dipoles more than r²SCAN's do, so it probably exaggerates differences between layers. The slab's free faces can set its gap. The melt's height is fixed by an assumed volume for each oxide, which the added thickness mostly repeats.", "note": "This is one small glass. Its step scatters from glass to glass by 0.6 to 1.2 V, depending on the layer, so only the mean of many is a prediction. A state's shares are as the DFT code divides it among the atoms, and another division would give other shares.", "zero_of_the_shifts": "The blank only adds HfO₂ to HfO₂, which should shift nothing, yet its vacuum step lies 0.21 ± 0.05 V from that of the stack with no layer, for an unknown cause. So the zero of these shifts is unsure by about that much, and those from the blank were mostly more negative than the measured ones.", "threshold_shift_of_all_cells_V": {"mean": -0.295, "standard_error": 0.068, "cells": 122, "mean_from_the_stack_with_no_layer": -0.094}, "left_out_of_the_mean_because": "the gap was under 0.2 eV", "r2SCAN": {"vacuum_step_hafnia_less_silica_eV": -1.357, "slab_gap_eV": 0.036, "highest_filled_state_shares": {"Si": 0.05, "O": 0.94, "Hf": 0.0, "U": 0.01}, "lowest_empty_state_shares": {"Si": 0.01, "O": 0.14, "Hf": 0.0, "U": 0.85}, "threshold_shift_V": -0.23, "largest_force_left_eV_per_angstrom": 0.143, "dopants": {"U": {"effective_coordination_number": 5.01, "oxygen_bond_angstrom": 2.053, "share_of_its_oxygens_on_Si": 0.4, "share_of_its_oxygens_on_Hf": 0.65}}, "Si_O_Si_bridges": 39, "oxygens_on_one_Si": 18, "O_O_bonds": 0}, "structure_from_the_learned_potentials": {"cell_angstrom": [10.5, 10.5, 28.0], "elements": "Si Si Si Si O Si O O O O O O O O Si O Si O O O O Si Si O Si O Si Si O Si O Si O O Si O O Si Si O Si O O O Si O Si O O O O O O O O Si O O O Si O O O O O O Si O O O Si O O O O Hf Hf Hf O O Hf O Hf O Hf O O Hf O O Hf Hf O O Hf Hf O O Hf Hf O O O O Hf O O Hf O Hf O O Hf O O O O O O O Hf O O O O Hf Hf O O O O O Hf Hf O O O O O O O O Hf Hf U O U O O O U U O O O O O O O O", "tags": "1011010101001010100110011001000000101001000111001101111100101101010111101222222221111221111221211111112211122121212122121112112122111222121222221111111111111111", "positions_angstrom": [[9.715, 1.547, 16.021], [0.029, 0.477, 6.062], [4.364, 1.04, 10.724], [1.534, 0.946, 9.71], [0.359, 4.674, 5.422], [8.134, 2.728, 11.235], [9.82, 3.483, 7.444], [7.92, 1.126, 11.571], [0.684, 6.24, 7.632], [8.863, 8.904, 12.043], [0.181, 1.954, 5.41], [3.672, 9.9, 7.714], [9.987, 7.302, 10.179], [10.15, 7.222, 5.433], [4.405, 3.899, 9.332], [7.643, 7.976, 5.511], [10.29, 6.139, 9.032], [6.54, 6.491, 7.309], [8.519, 3.264, 5.142], [6.366, 9.881, 7.548], [2.94, 9.894, 17.29], [5.299, 6.483, 8.321], [2.772, 0.63, 7.112], [7.061, 7.616, 17.438], [8.96, 10.367, 11.337], [7.267, 3.893, 7.364], [9.726, 9.904, 8.582], [0.726, 6.664, 14.138], [4.418, 3.445, 7.813], [9.18, 8.419, 5.938], [9.658, 9.838, 5.262], [4.358, 3.107, 6.242], [4.987, 6.878, 5.23], [2.139, 1.494, 8.34], [1.508, 3.912, 10.457], [1.559, 10.446, 6.27], [4.841, 4.736, 12.325], [0.732, 6.16, 6.002], [6.57, 6.749, 5.721], [5.133, 7.957, 8.992], [3.713, 6.039, 5.893], [9.44, 8.628, 7.557], [3.912, 6.239, 7.497], [4.757, 2.585, 10.262], [5.136, 9.539, 8.457], [10.293, 6.724, 12.808], [8.556, 4.02, 8.319], [9.779, 0.637, 7.506], [10.4, 0.48, 11.825], [2.285, 1.607, 13.576], [2.232, 6.563, 5.5], [0.876, 2.368, 10.27], [5.336, 5.246, 9.429], [2.755, 0.71, 10.759], [8.371, 3.122, 9.677], [9.262, 7.342, 11.685], [7.074, 5.351, 5.071], [8.817, 5.601, 8.642], [9.499, 3.119, 12.115], [9.993, 3.36, 5.833], [0.452, 4.972, 9.943], [4.76, 1.15, 12.319], [3.708, 4.437, 5.545], [0.682, 10.104, 9.374], [3.584, 1.677, 6.154], [1.685, 3.87, 12.074], [7.146, 3.866, 5.739], [2.884, 4.247, 9.739], [5.11, 10.424, 9.883], [8.682, 10.055, 9.768], [4.27, 9.527, 18.18], [5.812, 2.971, 5.509], [9.328, 5.581, 17.018], [0.772, 6.581, 22.876], [7.776, 6.581, 22.869], [4.275, 10.462, 21.399], [6.024, 2.627, 22.499], [7.775, 10.464, 21.401], [6.025, 4.097, 21.107], [9.527, 6.626, 20.914], [9.524, 2.626, 22.506], [4.904, 1.731, 15.123], [0.996, 8.902, 16.919], [0.214, 0.663, 16.97], [7.585, 9.749, 17.329], [6.026, 6.625, 20.914], [9.526, 4.098, 21.115], [4.261, 3.302, 16.527], [1.346, 8.307, 18.752], [5.524, 9.761, 17.179], [3.268, 6.034, 15.256], [7.775, 5.212, 21.396], [7.771, 3.774, 22.927], [2.71, 1.843, 16.428], [0.775, 5.214, 21.402], [0.691, 4.55, 17.096], [0.866, 2.845, 18.439], [9.974, 1.441, 14.456], [6.575, 5.702, 13.099], [8.769, 7.29, 16.102], [0.888, 5.262, 15.027], [9.72, 3.136, 16.474], [2.522, 1.378, 20.917], [2.524, 9.35, 21.115], [5.87, 7.863, 15.453], [3.817, 4.122, 14.706], [0.859, 0.359, 19.321], [0.773, 10.464, 21.402], [6.027, 1.374, 20.916], [9.504, 1.296, 18.817], [2.521, 6.628, 20.918], [2.746, 4.677, 16.909], [4.275, 5.213, 21.398], [7.397, 5.376, 19.093], [4.276, 6.579, 22.872], [3.869, 2.73, 18.521], [9.524, 9.349, 21.11], [4.276, 3.772, 22.925], [4.191, 5.485, 19.252], [6.026, 9.346, 21.11], [7.922, 4.136, 17.629], [0.965, 5.426, 18.904], [5.037, 6.713, 14.011], [0.774, 1.332, 22.877], [4.813, 6.596, 16.638], [5.78, 6.514, 18.716], [2.525, 2.626, 22.502], [8.402, 2.858, 18.946], [7.773, 9.023, 22.927], [0.772, 9.024, 22.928], [6.082, 3.891, 17.037], [0.016, 7.725, 15.211], [2.479, 6.703, 18.723], [2.524, 7.877, 22.503], [4.275, 9.021, 22.926], [0.775, 3.774, 22.929], [7.582, 9.013, 15.418], [7.775, 1.331, 22.876], [2.165, 7.177, 16.685], [4.274, 1.33, 22.871], [2.525, 4.099, 21.113], [9.524, 1.377, 20.92], [6.025, 7.875, 22.499], [9.524, 7.875, 22.5], [3.389, 0.284, 15.116], [4.141, 0.187, 19.285], [0.617, 2.203, 12.826], [1.774, 9.79, 15.068], [4.32, 8.078, 18.864], [4.567, 9.271, 14.684], [2.393, 1.541, 18.691], [5.116, 3.036, 13.178], [8.039, 10.472, 19.179], [6.947, 3.56, 11.879], [9.458, 8.796, 17.315], [8.297, 1.062, 16.707], [2.258, 7.033, 13.853], [7.89, 6.494, 11.831], [7.449, 6.52, 14.782], [6.439, 4.009, 14.255]]}, "structure_after_r2SCAN": {"cell_angstrom": [10.5, 10.5, 28.0], "elements": "Si Si Si Si O Si O O O O O O O O Si O Si O O O O Si Si O Si O Si Si O Si O Si O O Si O O Si Si O Si O O O Si O Si O O O O O O O O Si O O O Si O O O O O O Si O O O Si O O O O Hf Hf Hf O O Hf O Hf O Hf O O Hf O O Hf Hf O O Hf Hf O O Hf Hf O O O O Hf O O Hf O Hf O O Hf O O O O O O O Hf O O O O Hf Hf O O O O O Hf Hf O O O O O O O O Hf Hf U O U O O O U U O O O O O O O O", "tags": "1011010101001010100110011001000000101001000111001101111100101101010111101222222221111221111221211111112211122121212122121112112122111222121222221111111111111111", "positions_angstrom": [[9.748, 1.967, 15.987], [0.029, 0.477, 6.062], [4.292, 1.106, 10.809], [1.512, 0.98, 9.71], [0.359, 4.674, 5.422], [8.094, 2.62, 11.171], [9.82, 3.483, 7.444], [7.934, 1.041, 11.556], [0.684, 6.24, 7.632], [8.907, 8.906, 12.064], [0.181, 1.954, 5.41], [3.672, 9.9, 7.714], [9.986, 7.37, 10.119], [10.15, 7.222, 5.433], [4.359, 3.947, 9.306], [7.643, 7.976, 5.511], [10.273, 6.179, 9.004], [6.54, 6.491, 7.309], [8.519, 3.264, 5.142], [6.376, 9.942, 7.696], [3.014, 10.293, 17.209], [5.299, 6.483, 8.321], [2.772, 0.63, 7.112], [7.104, 8.018, 17.363], [8.988, 10.332, 11.321], [7.267, 3.893, 7.364], [9.726, 9.904, 8.582], [0.752, 6.95, 14.053], [4.418, 3.445, 7.813], [9.18, 8.419, 5.938], [9.658, 9.838, 5.262], [4.358, 3.107, 6.242], [4.987, 6.878, 5.23], [2.139, 1.494, 8.34], [1.488, 3.993, 10.388], [1.559, 10.446, 6.27], [4.954, 5.06, 12.195], [0.732, 6.16, 6.002], [6.57, 6.749, 5.721], [5.115, 7.958, 9.009], [3.713, 6.039, 5.893], [9.44, 8.628, 7.557], [3.912, 6.239, 7.497], [4.603, 2.66, 10.305], [5.107, 9.56, 8.525], [10.34, 6.78, 12.729], [8.556, 4.02, 8.319], [9.779, 0.637, 7.506], [10.419, 0.505, 11.791], [2.304, 1.939, 13.601], [2.232, 6.563, 5.5], [0.858, 2.438, 10.22], [5.345, 5.245, 9.416], [2.672, 0.793, 10.839], [8.329, 3.085, 9.643], [9.287, 7.366, 11.624], [7.074, 5.351, 5.071], [8.817, 5.601, 8.642], [9.412, 3.15, 12.026], [9.993, 3.36, 5.833], [0.389, 5.025, 9.951], [4.7, 1.318, 12.395], [3.708, 4.437, 5.545], [0.671, 10.13, 9.39], [3.584, 1.677, 6.154], [1.672, 3.959, 12.006], [7.146, 3.866, 5.739], [2.836, 4.36, 9.644], [4.988, 10.457, 9.962], [8.682, 10.01, 9.764], [4.342, 9.932, 18.113], [5.812, 2.971, 5.509], [9.399, 6.006, 16.931], [0.864, 7.011, 22.806], [7.867, 7.011, 22.799], [4.367, 10.892, 21.329], [6.116, 3.057, 22.429], [7.866, 10.894, 21.33], [6.116, 4.527, 21.036], [9.619, 7.056, 20.844], [9.616, 3.056, 22.436], [5.003, 2.188, 15.032], [1.042, 9.293, 16.875], [0.263, 1.086, 16.915], [7.663, 10.172, 17.276], [6.118, 7.055, 20.844], [9.617, 4.528, 21.045], [4.353, 3.755, 16.45], [1.432, 8.759, 18.698], [5.585, 10.147, 17.091], [3.279, 6.455, 15.192], [7.867, 5.642, 21.326], [7.862, 4.204, 22.856], [2.82, 2.245, 16.364], [0.867, 5.644, 21.332], [0.764, 4.984, 17.053], [0.95, 3.261, 18.399], [9.995, 1.843, 14.417], [6.503, 6.142, 13.132], [8.807, 7.703, 16.0], [0.992, 5.608, 14.992], [9.777, 3.543, 16.452], [2.613, 1.808, 20.847], [2.615, 9.78, 21.045], [5.89, 8.319, 15.431], [3.949, 4.57, 14.62], [0.96, 0.8, 19.241], [0.864, 10.894, 21.332], [6.118, 1.804, 20.846], [9.58, 1.776, 18.78], [2.613, 7.058, 20.848], [2.824, 5.058, 16.822], [4.366, 5.643, 21.328], [7.509, 5.822, 19.043], [4.368, 7.009, 22.802], [3.944, 3.145, 18.448], [9.615, 9.779, 21.04], [4.367, 4.202, 22.855], [4.263, 5.901, 19.175], [6.117, 9.776, 21.04], [7.984, 4.601, 17.575], [1.059, 5.841, 18.854], [4.996, 7.18, 13.976], [0.866, 1.762, 22.807], [4.767, 7.112, 16.587], [5.859, 6.91, 18.655], [2.616, 3.056, 22.432], [8.404, 3.281, 18.867], [7.865, 9.453, 22.857], [0.863, 9.454, 22.857], [6.117, 4.513, 16.965], [0.009, 8.059, 15.032], [2.562, 7.141, 18.69], [2.615, 8.307, 22.433], [4.367, 9.451, 22.856], [0.866, 4.204, 22.859], [7.619, 9.426, 15.359], [7.866, 1.762, 22.806], [2.108, 7.528, 16.639], [4.366, 1.76, 22.801], [2.616, 4.529, 21.043], [9.616, 1.807, 20.85], [6.117, 8.305, 22.429], [9.615, 8.306, 22.43], [3.437, 0.704, 15.057], [4.228, 0.612, 19.2], [0.6, 2.278, 12.707], [1.846, 10.162, 15.005], [4.395, 8.502, 18.827], [4.609, 9.73, 14.602], [2.484, 1.954, 18.636], [5.13, 3.34, 13.064], [8.153, 10.904, 19.096], [6.758, 3.237, 11.778], [9.513, 9.191, 17.207], [8.32, 1.472, 16.611], [2.264, 7.392, 13.755], [7.908, 6.535, 11.778], [7.415, 6.932, 14.756], [6.568, 4.355, 14.04]]}, "run_times": ["melt and quench of 2 cells with the learned potential PET-MAD, 64 runs (160 atoms): 1,976 to 4,891 s each on 4 vCPUs (AMD EPYC, Intel Xeon).", "r²SCAN relaxation, 128 runs (160 atoms): 357 to 4,882 s each on 16 vCPUs (AMD EPYC, Intel Xeon).", "HSE06 single point, 4 runs (160 atoms): 571 to 777 s each on 16 vCPUs (AMD EPYC)."]}